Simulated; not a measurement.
{"formula": "KH3P2O6", "space_group": "P2_1/c", "property": "refractive index and optical absorption", "method": {"name": "r²SCAN by independent particles, moved to HSE06's gap, without excitons, local fields, phonons or spin–orbit coupling", "program": "dft", "known_error": "In our tests on 54 crystals with direct gaps over 1.2 eV, it missed the refractive index measured below the gap by 3% on average, while Abbe numbers were about a quarter too high, and absorption near the edge was often only half the measured."}, "notes": ["The onsets share the error of HSE06's gap. In our tests on 19 crystals other than halides to which it gave over 6 eV, HSE06 missed the measured gap, mostly an edge of absorption, by 0.65 eV on average, and was usually too narrow.", "The remaining notes are on the crystal's structure and ground state.", "The gap in r²SCAN is typically 20 to 30% too narrow, by our tests."], "values": {"refractive_index_at_long_wavelengths": 1.56, "electronic_permittivity": 2.42, "refractive_index_at_589_nm": 1.57, "refractive_index_at_589_nm_by_polarisation": {"along a": 1.55, "along b": 1.58, "perpendicular to the ab plane": 1.58}, "birefringence_at_long_wavelengths": 0.037, "birefringence_at_589_nm": 0.038, "abbe_number": 63, "onset_of_direct_absorption_at_1_per_μm_eV": 7.43, "onset_above_band_gap_eV": 0.08, "onset_of_direct_absorption_at_10_per_μm_eV": 7.53, "direct_absorption_at_589_nm_per_μm": 0, "efficiency_of_an_ideal_solar_cell_0.5_μm_thick_by_direct_absorption_percent": 0.0}, "structure": {"cell": {"a": 7.022, "b": 11.076, "c": 10.256, "beta": 130.17}, "sites": [["K", "4e", 0.0786, 0.2449, 0.0048], ["H", "4e", 0.0682, 0.5763, 0.3439], ["H", "4e", 0.3361, 0.5106, 0.1673], ["H", "4e", 0.3634, 0.7166, 0.8876], ["P", "4e", 0.31, 0.5284, 0.9416], ["P", "4e", 0.4765, 0.585, 0.5422], ["O", "4e", 0.138, 0.0767, 0.3473], ["O", "4e", 0.2, 0.5811, 0.4736], ["O", "4e", 0.2447, 0.6376, 0.8251], ["O", "4e", 0.3203, 0.5773, 0.0889], ["O", "4e", 0.3489, 0.0892, 0.7656], ["O", "4e", 0.4917, 0.3155, 0.544]], "relaxed_in": "r²SCAN", "starting_structure": "a measured one from the Crystallography Open Database"}, "ground_state": {"method": "r²SCAN", "program": "dft", "energy_above_hull_meV_per_atom": 50, "magnetic_order": "none"}, "notes_on_the_results": {"notes": ["Every transition is moved up by 0.94 eV, which makes the least direct gap 7.38 eV, as in HSE06. The band gap in HSE06 is 7.36 eV, and without phonons nothing is absorbed between the two.", "The transition across r²SCAN's least direct gap, at Γ, is forbidden or nearly so: its Kane energy 2|p|²/m is under 0.01 eV. The first transition at that point whose mean Kane energy is 1 eV or more lies 0.76 eV higher.", "The polarisations' onsets lie close together: their spread, from where one reaches 1 per μm to where all do, is 0.03 eV.", "Up to 14 eV, the mean ε₂, smoothed, has peaks of 2.9 at 9.5 eV and 2.4 at 12.2 eV."]}, "run_times": {"this_property": ["HSE06 single point with band energies (48 atoms, 12 k-points, bands at 6 k-points): 69 s on 32 vCPUs (AMD EPYC).", "r²SCAN single point with independent-particle optics, 2 runs (48 atoms, 36 k-points): 30 s (1 k-point for the optics, 94 empty bands) and 7.8 min (144 empty bands) on 16 vCPUs (AMD EPYC).", "Together these used 2.8 vCPU-hours."]}}